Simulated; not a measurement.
{"formula": "Ti2Si3", "space_group": "Fmmm", "property": "orbital make-up of the electronic states", "method": {"name": "r²SCAN, with Löwdin's projections of the states", "program": "our DFT code", "known_error": "In our tests on 61 crystals, our DFT code and VASP agreed within 0.05 eV on a centre and 1 point on a share nine times in ten, but another choice of orbitals often changes a share by 10 to 60% of itself, and typically moves a centre by 0.1 eV, or by 0.3 for an early metal's d and 0.7 for a metal's p."}, "notes": ["Our DFT code projects the states on free atoms' orbitals, made orthogonal by Löwdin's method, and our own script averages over energy, so counts and shares are approximate.", "A shell's centre is the mean energy of the middle 80% of its filled states, over all its element's atoms, and its marks are the means around their 10% and 90% points. Its count includes its share of the bonds, so a formally empty shell has one too.", "Energies are from the Fermi level, and states are counted down to −17 eV. A shell may have gaps between its marks, so its centre is a mean and needn't be a level. Weight in a distant band can pull a mark far out, and the centre too.", "Densities of states are of both spins, and are converged to about 5%, except beside narrow peaks and in dips. Those at the Fermi level are averaged over about 0.1 eV, so beside a steep edge they take in its tail.", "The rest of the states lies in shells that aren't named, such as most elements' outer s, or in no orbital, as between the atoms. Most metals' empty p shells aren't projected on, so their neighbours' counts and shares take in part of that weight."], "values": {"filled_shells": {"Ti 3d": {"electrons_per_atom": 3.1, "centre_eV": -2.21, "lower_mark_eV": -6.1, "upper_mark_eV": -0.5}, "Si 3p": {"electrons_per_atom": 2.9, "centre_eV": -4.28, "lower_mark_eV": -9.0, "upper_mark_eV": -1.5}}, "states_at_the_fermi_level_per_eV_per_atom": 0.21, "mean_states_per_eV_per_atom_in_ranges_from_the_fermi_level": {"−1.5 to 0 eV": 0.43, "−0.3 to 0 eV": 0.3, "0 to 0.3 eV": 0.26, "0 to 1.5 eV": 0.57}, "shares_at_the_fermi_level_percent": {"Ti 3d": 82, "Si 3p": 11, "the rest": 7}, "states_at_the_fermi_level_per_eV_per_atom_of_its_element": {"Ti 3d": 0.43, "Si 3p": 0.04}}, "structure": {"cell": {"a": 6.894, "b": 7.053, "c": 12.04}, "sites": [["Ti", "8f", 0.25, 0.25, 0.25], ["Ti", "8h", 0, 0.2211, 0], ["Si", "8i", 0, 0, 0.187], ["Si", "16n", 0.1952, 0, 0.4037]], "relaxed_in": "r²SCAN", "starting_structure": "a calculated one from the Alexandria database"}, "ground_state": {"method": "r²SCAN", "program": "our DFT code", "energy_above_hull_meV_per_atom": 98, "magnetic_order": "none"}, "notes_on_the_results": {"notes": ["Within 1.5 eV of the Fermi level the density of states, per eV and atom and averaged over about 0.1 eV, is highest (0.75) at +1.35 eV. Within 1.5 eV of the Fermi level it is lowest (0.19) at +0.05 eV."]}, "run_times": {"this_property": ["Our DFT code, r²SCAN single point with density of states (10 atoms, 8×8×8 k-mesh, 15×15×15 k-mesh for the density of states): 21 s on 16 vCPUs (AMD EPYC)."]}}